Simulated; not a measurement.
{"formula": "CuInZrSeS2", "space_group": "Cmcm", "property": "large polarons", "method": {"name": "r²SCAN, by Fröhlich's model and Feynman's solution of it, from the band masses, the Born charges and the vibrations at Γ", "program": "dft", "known_error": "In our tests on six simple semiconductors and halides, the electrons' coupling lay within 20% of the value that follows from measurements in five (listed by Devreese, arXiv:cond-mat/0004497) and was half of it in CuCl (whose measured phonon we took from memory), and holes, edges of d or f bands and compounds of Pb, Bi or Po weren't tested."}, "notes": ["Spin–orbit coupling is left out. Where an edge is made of the levels of In or Se, other than s levels, it can change that carrier's mass severalfold, and the other values change with the mass.", "Masses are in electron masses, at the polar phonons' energy from each band edge, and α is the Fröhlich coupling. The model leaves out short-range forces, which can trap a carrier whatever its α.", "Here k is in the reciprocal vectors of the cell that is given.", "The remaining notes are on the crystal's structure and ground state.", "r²SCAN puts Cu's and Ag's filled d levels too high, so such a compound's gap is typically 0.6 to 1.1 eV too narrow, and can close."], "caution": "Some of these results are doubtful; see the notes after them.", "values": {"electron_frohlich_coupling": 1.83, "electron_polaron_binding_meV": 40, "electron_polaron_mass_m_e": 1.2, "hole_frohlich_coupling": null, "hole_polaron_binding_meV": null, "hole_polaron_mass_m_e": null, "mean_longitudinal_polar_phonon_meV": 22}, "structure": {"cell": {"a": 3.74, "b": 14.302, "c": 10.024}, "sites": [["Cu", "4c", 0, 0.464, 0.25], ["In", "4c", 0, 0.7577, 0.25], ["Zr", "4a", 0, 0, 0], ["Se", "4c", 0, 0.0745, 0.25], ["S", "8f", 0, 0.3806, 0.0572]], "relaxed_in": "r²SCAN", "starting_structure": "a calculated one from the Open Quantum Materials Database"}, "ground_state": {"method": "r²SCAN", "program": "dft", "energy_above_hull_meV_per_atom": 82, "magnetic_order": "none"}, "notes_on_the_results": {"notes": ["ε∞ is 11.45 and ε₀ is 67.1, and 1/ε∞ − 1/ε₀, as a mean over directions, is 0.0721. The longitudinal polar modes that screen most lie between 10 and 38 meV. One mean stands for them only roughly.", "Electrons, at Γ: the conductivity mass is 0.75, and α uses ⟨√m⟩² = 0.91. Summed over the polar modes, α is 1.83, and with a mean phonon of 21 meV the length √(ħ/2mω) is 14.1 Å. The polaron is bound by 39.7 meV, and its mass is 1.2. With the band's anisotropy, the coupling adds to the polaron's mass, to first order, as α = 2.43 would in a round band. By direction and band, the masses run from about 0.34 to 5.2 or more, so one mass stands for them only roughly. Another valley at a point near k = (0.44, 1, 0), 0.12 eV further from the gap, is left out.", "Holes, at the zone-boundary point k = (0, 1, 0): the conductivity mass is 0.72, and α uses ⟨√m⟩² = 0.76, over 2 bands. Summed over the polar modes, α is 1.68, and with a mean phonon of 21 meV the length √(ħ/2mω) is 15.4 Å. The polaron is bound by 36.3 meV, and its mass is 1.1. With the band's anisotropy, the coupling adds to the polaron's mass, to first order, as α = 2.23 would in a round band. The bands' mixing, which is left out, would make the polaron heavier. By direction and band, the masses run from about 0.24 to 5.5 or more, so one mass stands for them only roughly. The band is no ellipsoid, and by a rough estimate its warping could change the polaron's mass by a tenth to a fifth. None of these numbers for the holes counts as a value, since in r²SCAN another valley, or a flat stretch of the band, lies within 0.05 eV of their edge, and the model leaves that out.", "Each band within 0.12 eV of an edge is calculated out to 0.4 Å⁻¹ from it, and interpolated smoothly between the calculated directions. The conductivity mass is from the carriers' mean squared speed in those bands, by Boltzmann's weights. Their kT is set to two fifths of the phonons' energy, so that a parabolic band's current would be carried at that energy.", "For the coupling and the range of masses, a band is taken as a parabola in each direction, which understates α and the polaron's mass where it flattens further out. Where it doesn't reach the phonons' energy, the parabola is fitted where it comes nearest to that, and is rough. In the coupling, a split-off band counts by its Boltzmann factor at 300 K, or is left out if it's over 0.04 eV away and flat in some direction. A polaron's mass is the conductivity mass times the factor that Feynman's whole solution gives for the ellipsoid that best fits its band.", "The lowest vibration at Γ, at 19 cm⁻¹, is too near zero to tell whether the crystal would distort.", "With so narrow a calculated gap, ε∞ and a light band's mass can be far off, and the polarons' values with them."]}, "run_times": {"this_property": ["r²SCAN DFPT Γ-point phonons, permittivity and Born charges with their ground state (12 atoms, 144 k-points, further k-points of its own for the field's response): 3.8 min on 16 vCPUs (Intel Xeon).", "r²SCAN DFPT Γ-point phonons with their ground state (12 atoms, 648 k-points): 4.7 min on 16 vCPUs (Intel Xeon).", "r²SCAN single point with band energies, 2 runs (12 atoms, 96 k-points, bands at 56 k-points): 9 to 13 s each on 16 vCPUs (Intel Xeon).", "r²SCAN single point with band energies, 3 runs (12 atoms, 96 k-points): from 25 s to 26 s (both of those: bands at 12 k-points) on 4 vCPUs (Intel Xeon), summing to 76 s.", "Together these used 2.4 vCPU-hours."]}}